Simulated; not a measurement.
{"formula": "BaFeIrP2", "space_group": "I-4m2", "property": "orbital make-up of the electronic states", "method": {"name": "r²SCAN, with Löwdin's projections of the states", "program": "our DFT code", "known_error": "In our tests on 61 crystals, our DFT code and VASP agreed within 0.05 eV on a centre and 1 point on a share nine times in ten, but another choice of orbitals often changes a share by 10 to 60% of itself, and typically moves a centre by 0.1 eV, or by 0.3 for an early metal's d and 0.7 for a metal's p."}, "notes": ["Our DFT code projects the states on free atoms' orbitals, made orthogonal by Löwdin's method, and our own script averages over energy, so counts and shares are approximate.", "A shell's centre is the mean energy of the middle 80% of its filled states, over all its element's atoms, and its marks are the means around their 10% and 90% points. Its count includes its share of the bonds, so a formally empty shell has one too.", "Energies are from the Fermi level, and states are counted down to −12 eV, or −17 for Ba 5p and P 3p. A shell may have gaps between its marks, so its centre is a mean and needn't be a level. Weight in a distant band can pull a mark far out, and the centre too.", "Densities of states are of both spins, and are converged to about 5%, except beside narrow peaks and in dips. Those at the Fermi level are averaged over about 0.1 eV, so beside a steep edge they take in its tail.", "The rest of the states lies in shells that aren't named, such as most elements' outer s, or in no orbital, as between the atoms. Most metals' empty p shells aren't projected on, so their neighbours' counts and shares take in part of that weight.", "The empty d shell of Ba is projected on for the shares, and not for the counts.", "The d shell of Ba is wide enough to take in part of the neighbours' states, so its weight at the Fermi level can be too high.", "These states are calculated without spin–orbit coupling, which would split Ba 5p and Ir 5d.", "The remaining notes are on the crystal's structure and ground state.", "r²SCAN puts the magnetic metals Cr, Fe and Co too low in energy beside many of their compounds, so one that has been made can seem unstable, most of all where that element is among its competing phases.", "r²SCAN can give a metal moments that are too large, or that the real one lacks, and can choose the wrong order."], "caution": "The crystal's structure or ground state is in some doubt; see the notes after the results.", "structure": {"cell": {"a": 3.96, "c": 12.5}, "sites": [["Ba", "2a", 0, 0, 0], ["Fe", "2c", 0, 0.5, 0.25], ["Ir", "2d", 0, 0.5, 0.75], ["P", "4e", 0, 0, 0.3455]], "relaxed_in": "r²SCAN", "starting_structure": "a calculated one from the Open Quantum Materials Database"}, "values": {"filled_shells": {"Ba 5p": {"electrons_per_atom": 6.0, "centre_eV": -14.17, "lower_mark_eV": -14.6, "upper_mark_eV": -13.2}, "Fe 3d": {"electrons_per_atom": 6.9, "centre_eV": -2.64, "lower_mark_eV": -5.0, "upper_mark_eV": -0.8}, "Ir 5d": {"electrons_per_atom": 8.1, "centre_eV": -4.03, "lower_mark_eV": -6.6, "upper_mark_eV": -1.3}, "P 3p": {"electrons_per_atom": 4.0, "centre_eV": -4.55, "lower_mark_eV": -6.7, "upper_mark_eV": -1.4}}, "states_at_the_fermi_level_per_eV_per_atom": 0.7, "mean_states_per_eV_per_atom_in_ranges_from_the_fermi_level": {"−1.5 to 0 eV": 0.54, "−0.3 to 0 eV": 0.51, "0 to 0.3 eV": 0.79, "0 to 1.5 eV": 0.62}, "shares_at_the_fermi_level_percent": {"Fe 3d": 36, "Ir 5d": 19, "P 3p": 19, "Ba 5d": 15, "the rest": 11}, "states_at_the_fermi_level_per_eV_per_atom_of_its_element": {"Ba 5d": 0.54, "Fe 3d": 1.25, "Ir 5d": 0.68, "P 3p": 0.32}}, "ground_state": {"method": "r²SCAN", "program": "our DFT code", "energy_above_hull_meV_per_atom": 30, "magnetic_order": "antiferromagnetic"}, "notes_on_the_results": {"notes": ["Within 1.5 eV of the Fermi level the density of states, per eV and atom and averaged over about 0.1 eV, is highest (1.08) at −1.15 eV. It stays above half of that from −1.33 to −0.73 eV. Within 1.5 eV of the Fermi level it is lowest (0.094) at −0.50 eV.", "The remaining notes are on the crystal's structure and ground state.", "In its magnetic order, a distortion strains the crystal by up to 0.4%, which is averaged out in the structure that is given."]}, "run_times": {"this_property": ["Our DFT code, r²SCAN single point with density of states, 2 runs (10 atoms, 7×7×7 k-mesh, 2,028-point k-mesh for the density of states, spin-polarised): 1.8 to 2.3 min each on 16 vCPUs (AMD EPYC).", "Of these, the runs added for the analysis of the shells (methods run: r²SCAN) used 29 vCPU-minutes.", "Of these, the runs added for the analysis of the Fermi level (methods run: r²SCAN) used 37 vCPU-minutes.", "A calculation may also rest on runs that weren't added for it."]}}